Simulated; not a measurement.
{"formula": "SrCu4Au8", "space_group": "I4/mmm", "property": "electric field gradients and quadrupole couplings", "method": {"name": "r²SCAN", "program": "dft", "known_error": "These runs use's own PAW data, which differ from the ground state's."}, "notes": ["The gradients are for atoms at rest. Vzz is the tensor's principal value of largest size. A coupling is the size of eQVzz/h, for the isotope's tabulated quadrupole moment Q (Stone, IAEA, INDC(NDS)-0833, 2021). A site's number counts its element's sites in the structure's order.", "Spin–orbit coupling is left out, which can move the gradients at and beside Au. In our tests it moved some heavy elements' by next to nothing, and Bi's in Bi₂Se₃ by over half."], "caution": "Some of these results are doubtful; see the notes after them.", "values": {"sites": {"Sr": {"Vzz_1e21_V_per_m2": 0.36, "asymmetry": 0.0, "isotope": "87Sr", "quadrupole_coupling_size_MHz": 2.66, "highest_NQR_line_MHz": 0.444}, "Cu": {"Vzz_1e21_V_per_m2": 2.9, "asymmetry": 0.63, "isotope": "63Cu", "quadrupole_coupling_size_MHz": 15.4, "highest_NQR_line_MHz": 8.19}, "Au1": {"Vzz_1e21_V_per_m2": 13.9, "asymmetry": 0.38, "Vzz_axis": "at right angles to c (towards a neighbouring Au)", "isotope": "197Au", "quadrupole_coupling_size_MHz": 184, "highest_NQR_line_MHz": 94.3}, "Au2": {"Vzz_1e21_V_per_m2": -15.8, "asymmetry": 0.25, "Vzz_axis": "at right angles to c", "isotope": "197Au", "quadrupole_coupling_size_MHz": 209, "highest_NQR_line_MHz": 105}}}, "structure": {"cell": {"a": 9.142, "c": 5.291}, "sites": [["Sr", "2a", 0, 0, 0], ["Cu", "8f", 0.25, 0.25, 0.25], ["Au", "8i", 0.3412, 0, 0], ["Au", "8j", 0.2772, 0.5, 0]], "relaxed_in": "r²SCAN", "starting_structure": "a calculated one from the Alexandria database"}, "ground_state": {"method": "r²SCAN", "program": "dft", "energy_above_hull_meV_per_atom": 5, "magnetic_order": "none"}, "notes_on_the_results": {"notes": ["By Löwdin's projections in the DFT code, Au1's d orbitals hold 9.78 electrons, and dxy + dx²−y² − (dxz + dyz)/2 − dz² is +0.01, with z along the axis of Vzz; Au2's d orbitals hold 9.74 electrons, and dxy + dx²−y² − (dxz + dyz)/2 − dz² is +0.02, with z along the axis of Vzz. These counts move charge from anions to cations, so they compare only between sites with like neighbours, and to about 0.03 electron. A positive imbalance makes Vzz more positive, but uneven p orbitals, which aren't counted, often outweigh it.", "The gradient at Au1 and Au2 is less sure than the known error says. Those of linear gold(I) were 11 to 38% too small, and those of square-planar gold(III) up to 1.9 mm/s off, most of all where the measured one is near zero.", "At Sr and Cu, a coarser mesh of k-points may change the gradient by up to a quarter, or by 0.04 × 10²¹ V/m² where it is small."]}, "run_times": {"this_property": ["r²SCAN single point with electric field gradients (13 atoms, 864 k-points): 2.4 min on 4 vCPUs (Intel Xeon).", "r²SCAN single point with electric field gradients on a coarser k-mesh as a check (13 atoms, 384 k-points): 86 s on 4 vCPUs (Intel Xeon).", "r²SCAN single point (13 atoms, 384 k-points): 51 s on 4 vCPUs (Intel Xeon).", "Together these used 19 vCPU-minutes."]}}